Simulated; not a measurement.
{"formula": "GeBi2Po4", "space_group": "R-3m", "property": "band gap", "method": {"name": "HSE06, without phonons or spin–orbit coupling, but for the values that name the coupling", "program": "dft", "known_error": "In our tests on 27 semiconductors to which it gave under 1 eV, HSE06 missed the measured gap by 0.2 eV on average."}, "notes": ["The change that spin–orbit coupling makes to the gap is from HSE06 made self-consistent with it.", "In our tests on 16 gaps under 4 eV, HSE06 with the coupling was 0.2 eV narrower than measured on average, and it can be 1 eV narrower in an ionic crystal.", "Coordinates of k are in the reciprocal axes of the conventional cell.", "The remaining notes are on the crystal's structure and ground state.", "Nearly all the compounds of Po from which the hull is built are copies of like elements' compounds, so a missing competing phase is likelier than usual."], "caution": "Some of these results are doubtful; see the notes after them.", "structure": {"cell": {"a": 4.44, "c": 42.002}, "sites": [["Ge", "3a", 0, 0, 0], ["Bi", "6c", 0, 0, 0.4241], ["Po", "6c", 0, 0, 0.1341], ["Po", "6c", 0, 0, 0.2931]], "relaxed_in": "r²SCAN+rVV10", "starting_structure": "a guess, made by putting other elements into another crystal's structure, with its cell estimated from like compounds, by learned potentials and a fit to DFT's volumes"}, "values": {"band_gap_eV": 0.28, "gap_type": "direct", "valence_top_at": "zone-boundary point k = (0, 0, 1.5)", "conduction_bottom_at": "zone-boundary point k = (0, 0, 1.5)", "least_direct_gap_eV": 0.28, "band_gap_with_spin_orbit_eV": 0.0}, "ground_state": {"method": "r²SCAN+rVV10", "program": "dft", "energy_above_hull_meV_per_atom": 32, "band_gap_eV": 0.19, "band_gap_with_spin_orbit_eV": 0.0, "magnetic_order": "none"}, "notes_on_the_results": {"notes": ["With the coupling, any gap is under 0.05 eV.", "The remaining notes are on the crystal's structure and ground state.", "Spin–orbit coupling takes the ground state's density of states at the Fermi level from 0.00 to 0.14 per eV per atom."]}, "run_times": {"this_property": ["HSE06 single point with band energies, 8 runs (7 atoms): from 54 s (64 k-points, bands at 3 k-points) to 2.0 min (100 k-points, bands at 6 k-points) on 16 vCPUs (Intel Xeon), summing to 12 min.", "HSE06+SOC single point with band energies (7 atoms, 64 k-points, bands at 2 k-points): 6.5 min on 32 vCPUs (Intel Xeon).", "Together these used 6.6 vCPU-hours."]}}